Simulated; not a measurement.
{"series": "dissociative adsorption, as the face changes (reaction: H₂O(g) → OH* + H*; crystal: GaN; cover of the other sites: none)", "what_changes": "the face", "about": "These values are gathered from the members' own records, and the series may have further members that aren't given here. A pair of members is compared in the methods that have both. The methods disagree on it if two put it in opposite orders, each by more than any stated margin, and it's otherwise too close to tell if one is within that margin. Signs are counted likewise. A percentage is null where the mean size is within the margin. Agreement between methods doesn't show that they're right.", "quantities": [{"quantity": "the barrier from the lowest earlier minimum on the surface to the saddle, in eV", "methods_and_checks": ["Plane-wave PAW DFT on slabs in the DFT code, with no zero-point terms. A learned potential proposed the structures, r²SCAN+rVV10 converged them, and any other method is a single point on those. This sort of step missed our check against measurements. Against 3 measured activation energies of hydrides' and HCl's sticking on Si(001) and Ge(001), with zero-point terms added and the lowest of our mechanisms for each, r²SCAN+rVV10 was off by 0.33 eV on average (98% of their mean size), and too low in each. On the same structures the error was 0.26 eV (77%) in HSE06-D3(BJ), 0.21 eV (62%) in rev-vdW-DF2, 0.19 eV (57%) in RPBE. An apparent activation energy of sticking is only a rough measure of the saddle's energy from the gas. RPBE has no dispersion term, so can put a state that dispersion binds, as it does a large adsorbed molecule, far too high. The methods' agreement is therefore also counted without it."], "members": [{"member": "(000-1)-2×2 with metal adatoms, at an adatom and the nearest rest atom (bare Ga and bare N)", "note": "A path with no barrier was found."}, {"member": "(0001)-2×2 with metal adatoms, at an adatom and the nearest rest atom (bare Ga and bare Ga)", "r²SCAN+rVV10": 0.65, "HSE06-D3(BJ)": 0.73, "rev-vdW-DF2": 0.59, "RPBE": 0.64}, {"member": "(10-10), at two bonded surface atoms (bare Ga and bare N)", "note": "No path was found."}, {"member": "(11-20), at two bonded surface atoms (bare Ga and bare N)", "r²SCAN+rVV10": 1.09, "HSE06-D3(BJ)": 1.11, "rev-vdW-DF2": 1.1, "RPBE": 1.03, "ωB97M-V": 1.18}], "agreement": {"margin": 0.03, "all methods but RPBE": {"on_each_member's_sign": {"agree": 2, "disagree": 0}, "on_each_pair's_order": {"agree": 1, "disagree": 0}}, "all methods": {"on_each_member's_sign": {"agree": 2, "disagree": 0}, "on_each_pair's_order": {"agree": 1, "disagree": 0}}, "HSE06-D3(BJ) against r²SCAN+rVV10": {"on_each_member's_sign": {"agree": 2, "disagree": 0}, "on_each_pair's_order": {"agree": 1, "disagree": 0}, "mean_difference": 0.05, "mean_absolute_difference_as_percent_of_the_mean_size": 5.7, "mean_absolute_difference_in_changes_between_members_as_percent_of_their_mean_size": 13.6}, "rev-vdW-DF2 against r²SCAN+rVV10": {"on_each_member's_sign": {"agree": 2, "disagree": 0}, "on_each_pair's_order": {"agree": 1, "disagree": 0}, "mean_difference": -0.025, "mean_absolute_difference_as_percent_of_the_mean_size": 4.0, "mean_absolute_difference_in_changes_between_members_as_percent_of_their_mean_size": 15.9}, "RPBE against r²SCAN+rVV10": {"on_each_member's_sign": {"agree": 2, "disagree": 0}, "on_each_pair's_order": {"agree": 1, "disagree": 0}, "mean_difference": -0.035, "mean_absolute_difference_as_percent_of_the_mean_size": 4.0, "mean_absolute_difference_in_changes_between_members_as_percent_of_their_mean_size": 11.4}}}, {"quantity": "the largest rise on the whole way from the reactants to the products, any desorption included, in eV", "methods_and_checks": ["Plane-wave PAW DFT on slabs in the DFT code, with no zero-point terms. A learned potential proposed the structures, r²SCAN+rVV10 converged them, and any other method is a single point on those. This sort of step missed our check against measurements. Against 3 measured activation energies of hydrides' and HCl's sticking on Si(001) and Ge(001), with zero-point terms added and the lowest of our mechanisms for each, r²SCAN+rVV10 was off by 0.33 eV on average (98% of their mean size), and too low in each. On the same structures the error was 0.26 eV (77%) in HSE06-D3(BJ), 0.21 eV (62%) in rev-vdW-DF2, 0.19 eV (57%) in RPBE. An apparent activation energy of sticking is only a rough measure of the saddle's energy from the gas. RPBE has no dispersion term, so can put a state that dispersion binds, as it does a large adsorbed molecule, far too high. The methods' agreement is therefore also counted without it."], "members": [{"member": "(000-1)-2×2 with metal adatoms, at an adatom and the nearest rest atom (bare Ga and bare N)", "note": "No saddle was found.", "r²SCAN+rVV10": 0.0}, {"member": "(0001)-2×2 with metal adatoms, at an adatom and the nearest rest atom (bare Ga and bare Ga)", "r²SCAN+rVV10": 0.65, "HSE06-D3(BJ)": 0.73, "rev-vdW-DF2": 0.59, "RPBE": 0.64}, {"member": "(10-10), at two bonded surface atoms (bare Ga and bare N)", "note": "No path was found."}, {"member": "(11-20), at two bonded surface atoms (bare Ga and bare N)", "r²SCAN+rVV10": 1.09, "HSE06-D3(BJ)": 1.11, "rev-vdW-DF2": 1.1, "RPBE": 1.03, "ωB97M-V": 1.18}], "agreement": {"margin": 0.03, "all methods but RPBE": {"on_each_member's_sign": {"agree": 2, "disagree": 0}, "on_each_pair's_order": {"agree": 1, "disagree": 0}}, "all methods": {"on_each_member's_sign": {"agree": 2, "disagree": 0}, "on_each_pair's_order": {"agree": 1, "disagree": 0}}, "HSE06-D3(BJ) against r²SCAN+rVV10": {"on_each_member's_sign": {"agree": 2, "disagree": 0}, "on_each_pair's_order": {"agree": 1, "disagree": 0}, "mean_difference": 0.05, "mean_absolute_difference_as_percent_of_the_mean_size": 5.7, "mean_absolute_difference_in_changes_between_members_as_percent_of_their_mean_size": 13.6}, "rev-vdW-DF2 against r²SCAN+rVV10": {"on_each_member's_sign": {"agree": 2, "disagree": 0}, "on_each_pair's_order": {"agree": 1, "disagree": 0}, "mean_difference": -0.025, "mean_absolute_difference_as_percent_of_the_mean_size": 4.0, "mean_absolute_difference_in_changes_between_members_as_percent_of_their_mean_size": 15.9}, "RPBE against r²SCAN+rVV10": {"on_each_member's_sign": {"agree": 2, "disagree": 0}, "on_each_pair's_order": {"agree": 1, "disagree": 0}, "mean_difference": -0.035, "mean_absolute_difference_as_percent_of_the_mean_size": 4.0, "mean_absolute_difference_in_changes_between_members_as_percent_of_their_mean_size": 11.4}}}, {"quantity": "the saddle's energy from the gas, in eV", "methods_and_checks": ["Plane-wave PAW DFT on slabs in the DFT code, with no zero-point terms. A learned potential proposed the structures, r²SCAN+rVV10 converged them, and any other method is a single point on those. This sort of step missed our check against measurements. Against 3 measured activation energies of hydrides' and HCl's sticking on Si(001) and Ge(001), with zero-point terms added and the lowest of our mechanisms for each, r²SCAN+rVV10 was off by 0.33 eV on average (98% of their mean size), and too low in each. On the same structures the error was 0.26 eV (77%) in HSE06-D3(BJ), 0.21 eV (62%) in rev-vdW-DF2, 0.19 eV (57%) in RPBE. An apparent activation energy of sticking is only a rough measure of the saddle's energy from the gas. RPBE has no dispersion term, so can put a state that dispersion binds, as it does a large adsorbed molecule, far too high. The methods' agreement is therefore also counted without it."], "members": [{"member": "(000-1)-2×2 with metal adatoms, at an adatom and the nearest rest atom (bare Ga and bare N)", "note": "A path with no barrier was found."}, {"member": "(0001)-2×2 with metal adatoms, at an adatom and the nearest rest atom (bare Ga and bare Ga)", "r²SCAN+rVV10": -0.74, "HSE06-D3(BJ)": -0.59, "rev-vdW-DF2": -0.55, "RPBE": -0.02}, {"member": "(10-10), at two bonded surface atoms (bare Ga and bare N)", "note": "No path was found."}, {"member": "(11-20), at two bonded surface atoms (bare Ga and bare N)", "r²SCAN+rVV10": -0.49, "HSE06-D3(BJ)": -0.4, "rev-vdW-DF2": -0.32, "RPBE": 0.1, "ωB97M-V": -0.34}], "agreement": {"margin": 0.03, "all methods but RPBE": {"on_each_member's_sign": {"agree": 2, "disagree": 0}, "on_each_pair's_order": {"agree": 1, "disagree": 0}}, "all methods": {"on_each_member's_sign": {"agree": 0, "disagree": 1, "too_close_to_tell": 1}, "on_each_pair's_order": {"agree": 1, "disagree": 0}}, "HSE06-D3(BJ) against r²SCAN+rVV10": {"on_each_member's_sign": {"agree": 2, "disagree": 0}, "on_each_pair's_order": {"agree": 1, "disagree": 0}, "mean_difference": 0.12, "mean_absolute_difference_as_percent_of_the_mean_size": 19.5, "mean_absolute_difference_in_changes_between_members_as_percent_of_their_mean_size": 24.0}, "rev-vdW-DF2 against r²SCAN+rVV10": {"on_each_member's_sign": {"agree": 2, "disagree": 0}, "on_each_pair's_order": {"agree": 1, "disagree": 0}, "mean_difference": 0.18, "mean_absolute_difference_as_percent_of_the_mean_size": 29.3, "mean_absolute_difference_in_changes_between_members_as_percent_of_their_mean_size": 8.0}, "RPBE against r²SCAN+rVV10": {"on_each_member's_sign": {"agree": 0, "disagree": 1, "too_close_to_tell": 1}, "on_each_pair's_order": {"agree": 1, "disagree": 0}, "mean_difference": 0.655, "mean_absolute_difference_as_percent_of_the_mean_size": 106.5, "mean_absolute_difference_in_changes_between_members_as_percent_of_their_mean_size": 52.0}}}, {"quantity": "the reaction energy, in eV", "methods_and_checks": ["Plane-wave PAW DFT on slabs in the DFT code, with no zero-point terms. A learned potential proposed the structures, r²SCAN+rVV10 converged them, and any other method is a single point on those. This sort of step missed our check against measurements. Against 3 measured activation energies of hydrides' and HCl's sticking on Si(001) and Ge(001), with zero-point terms added and the lowest of our mechanisms for each, r²SCAN+rVV10 was off by 0.33 eV on average (98% of their mean size), and too low in each. On the same structures the error was 0.26 eV (77%) in HSE06-D3(BJ), 0.21 eV (62%) in rev-vdW-DF2, 0.19 eV (57%) in RPBE. An apparent activation energy of sticking is only a rough measure of the saddle's energy from the gas. RPBE has no dispersion term, so can put a state that dispersion binds, as it does a large adsorbed molecule, far too high. The methods' agreement is therefore also counted without it."], "members": [{"member": "(000-1)-2×2 with metal adatoms, at an adatom and the nearest rest atom (bare Ga and bare N)", "r²SCAN+rVV10": -3.12, "HSE06-D3(BJ)": -3.24, "rev-vdW-DF2": -2.84, "RPBE": -2.65}, {"member": "(0001)-2×2 with metal adatoms, at an adatom and the nearest rest atom (bare Ga and bare Ga)", "r²SCAN+rVV10": -1.75, "HSE06-D3(BJ)": -1.64, "rev-vdW-DF2": -1.48, "RPBE": -0.99}, {"member": "(10-10), at two bonded surface atoms (bare Ga and bare N)", "note": "Its own record lists a doubt.", "r²SCAN+rVV10": -2.51, "HSE06-D3(BJ)": -2.48, "rev-vdW-DF2": -2.27, "RPBE": -1.92, "ωB97M-V": -2.53}, {"member": "(11-20), at two bonded surface atoms (bare Ga and bare N)", "r²SCAN+rVV10": -1.71, "HSE06-D3(BJ)": -1.66, "rev-vdW-DF2": -1.49, "RPBE": -1.1, "ωB97M-V": -1.69}], "agreement": {"margin": 0.03, "all methods but RPBE": {"on_each_member's_sign": {"agree": 4, "disagree": 0}, "on_each_pair's_order": {"agree": 5, "disagree": 0, "too_close_to_tell": 1}}, "all methods": {"on_each_member's_sign": {"agree": 4, "disagree": 0}, "on_each_pair's_order": {"agree": 5, "disagree": 1}}, "HSE06-D3(BJ) against r²SCAN+rVV10": {"on_each_member's_sign": {"agree": 4, "disagree": 0}, "on_each_pair's_order": {"agree": 5, "disagree": 0, "too_close_to_tell": 1}, "mean_difference": 0.0175, "mean_absolute_difference_as_percent_of_the_mean_size": 3.4, "mean_absolute_difference_in_changes_between_members_as_percent_of_their_mean_size": 14.2}, "rev-vdW-DF2 against r²SCAN+rVV10": {"on_each_member's_sign": {"agree": 4, "disagree": 0}, "on_each_pair's_order": {"agree": 5, "disagree": 0, "too_close_to_tell": 1}, "mean_difference": 0.253, "mean_absolute_difference_as_percent_of_the_mean_size": 11.1, "mean_absolute_difference_in_changes_between_members_as_percent_of_their_mean_size": 4.2}, "ωB97M-V against r²SCAN+rVV10": {"on_each_member's_sign": {"agree": 2, "disagree": 0}, "on_each_pair's_order": {"agree": 1, "disagree": 0}, "mean_difference": 0.0, "mean_absolute_difference_as_percent_of_the_mean_size": 0.9, "mean_absolute_difference_in_changes_between_members_as_percent_of_their_mean_size": 5.0}, "RPBE against r²SCAN+rVV10": {"on_each_member's_sign": {"agree": 4, "disagree": 0}, "on_each_pair's_order": {"agree": 5, "disagree": 1}, "mean_difference": 0.607, "mean_absolute_difference_as_percent_of_the_mean_size": 26.7, "mean_absolute_difference_in_changes_between_members_as_percent_of_their_mean_size": 17.8}}}, {"quantity": "the adsorption energy, in eV", "methods_and_checks": ["Plane-wave PAW DFT on slabs in the DFT code, with no zero-point terms. A learned potential proposed the structures, r²SCAN+rVV10 converged them, and any other method is a single point on those. This sort of step missed our check against measurements. Against 3 measured activation energies of hydrides' and HCl's sticking on Si(001) and Ge(001), with zero-point terms added and the lowest of our mechanisms for each, r²SCAN+rVV10 was off by 0.33 eV on average (98% of their mean size), and too low in each. On the same structures the error was 0.26 eV (77%) in HSE06-D3(BJ), 0.21 eV (62%) in rev-vdW-DF2, 0.19 eV (57%) in RPBE. An apparent activation energy of sticking is only a rough measure of the saddle's energy from the gas. RPBE has no dispersion term, so can put a state that dispersion binds, as it does a large adsorbed molecule, far too high. The methods' agreement is therefore also counted without it."], "members": [{"member": "(0001)-2×2 with metal adatoms, at an adatom and the nearest rest atom (bare Ga and bare Ga)", "r²SCAN+rVV10": -1.39, "HSE06-D3(BJ)": -1.32, "rev-vdW-DF2": -1.14, "RPBE": -0.66}, {"member": "(11-20), at two bonded surface atoms (bare Ga and bare N)", "r²SCAN+rVV10": -1.58, "HSE06-D3(BJ)": -1.51, "rev-vdW-DF2": -1.42, "RPBE": -0.93, "ωB97M-V": -1.51}], "agreement": {"margin": 0.03, "all methods but RPBE": {"on_each_member's_sign": {"agree": 2, "disagree": 0}, "on_each_pair's_order": {"agree": 1, "disagree": 0}}, "all methods": {"on_each_member's_sign": {"agree": 2, "disagree": 0}, "on_each_pair's_order": {"agree": 1, "disagree": 0}}, "HSE06-D3(BJ) against r²SCAN+rVV10": {"on_each_member's_sign": {"agree": 2, "disagree": 0}, "on_each_pair's_order": {"agree": 1, "disagree": 0}, "mean_difference": 0.07, "mean_absolute_difference_as_percent_of_the_mean_size": 4.7, "mean_absolute_difference_in_changes_between_members_as_percent_of_their_mean_size": 0.0}, "rev-vdW-DF2 against r²SCAN+rVV10": {"on_each_member's_sign": {"agree": 2, "disagree": 0}, "on_each_pair's_order": {"agree": 1, "disagree": 0}, "mean_difference": 0.205, "mean_absolute_difference_as_percent_of_the_mean_size": 13.8, "mean_absolute_difference_in_changes_between_members_as_percent_of_their_mean_size": 47.4}, "RPBE against r²SCAN+rVV10": {"on_each_member's_sign": {"agree": 2, "disagree": 0}, "on_each_pair's_order": {"agree": 1, "disagree": 0}, "mean_difference": 0.69, "mean_absolute_difference_as_percent_of_the_mean_size": 46.5, "mean_absolute_difference_in_changes_between_members_as_percent_of_their_mean_size": 42.1}}}]}